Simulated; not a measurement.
{"formula": "PrBr3", "space_group": "P6_3/m", "property": "electric field gradients and quadrupole couplings", "method": {"name": "r²SCAN+rVV10", "program": "our DFT code", "known_error": "In our tests on 74 crystals, 83 quadrupole couplings of various elements lay typically 10% from the measured ones, and within 25% four times in five, though small ones can be far off."}, "notes": ["The gradients are for atoms at rest. Vzz is the tensor's principal value of largest size. A coupling is the size of eQVzz/h, for the isotope's tabulated quadrupole moment Q (Stone, IAEA, INDC(NDS)-0833, 2021).", "Any hyperfine field from the 4f moments of Pr is left out.", "The remaining notes are on the crystal's structure and ground state.", "Pr is calculated as trivalent, with its 4f electrons held in the core, so their moment and levels are left out. Its PAW file is pslibrary's, regenerated with an added f projector that was set by agreement with VASP.", "The gap in r²SCAN+rVV10 is usually too narrow, but the 4f levels that are left out, above all Pr's and Tb's, can really lie inside a wide gap, and make the real one narrower still."], "caution": "The crystal's structure or ground state is in some doubt; see the notes after the results.", "structure": {"cell": {"a": 7.938, "c": 4.435}, "sites": [["Pr", "2c", "1/3", "2/3", 0.25], ["Br", "6h", 0.3842, 0.0859, 0.25]], "relaxed_in": "r²SCAN+rVV10", "starting_structure": "a measured one from the Crystallography Open Database"}, "values": {"sites": {"Pr": {"Vzz_1e21_V_per_m2": null}, "Br": {"Vzz_1e21_V_per_m2": -9.69, "asymmetry": 0.53, "Vzz_axis": "at right angles to c", "isotope": "79Br", "quadrupole_coupling_size_MHz": 72.3, "highest_NQR_line_MHz": 37.8}}}, "ground_state": {"method": "r²SCAN+rVV10", "program": "our DFT code", "energy_above_hull_meV_per_atom": 0, "magnetic_order_without_4f_moments": "none"}, "notes_on_the_results": {"notes": ["In 10²¹ V/m², Vzz comes out as −3.6 (asymmetry 0.00) at Pr. That isn't given as a value, since the 4f electrons are frozen as a round shell, which leaves out their own gradient.", "By Löwdin's projections, Br's p orbital along the axis of Vzz holds 1.86 electrons, and the two across it 1.77 each on average. These counts move charge from anions to cations, so they compare only between sites with like neighbours, and to about 0.03 electron. In our tests an imbalance of under 0.2 electron followed the gradient poorly.", "The remaining notes are on the crystal's structure and ground state.", "Only estimates put some other structures of this formula higher, so one may still be lower. They rest partly on a stored DFT result in VASP's r²SCAN, shifted by a fit to the scale of our DFT code's r²SCAN+rVV10, and partly on a structure that a learned potential relaxed, and DFT didn't."]}, "run_times": {"this_property": ["Our DFT code, r²SCAN+rVV10 single point with electric field gradients (8 atoms, 225 k-points): 11 s on 4 vCPUs (AMD EPYC).", "Our DFT code, r²SCAN+rVV10 single point (8 atoms, 225 k-points): 12 s on 4 vCPUs (AMD EPYC).", "Together these used 92 vCPU-seconds."]}}